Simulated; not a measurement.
{"material": "amorphous Si₈₃La₁₇ oxide", "family": "silicate glasses and oxynitrides", "design": {"base": "Si", "second": "La", "second_percent": 17, "third": null, "third_percent": 0, "fourth": null, "fourth_percent": 0, "nitrogen": 0}, "nominal_atomic_percent": {"La": 5.83, "O": 65.69, "Si": 28.47}, "method": "One cell of this glass, which learned potentials quenched from the melt and DFT then relaxed. One cell's values scatter about the glass's. Springs kept the hot anions from pairing. So fast a quench leaves more disorder than a real glass has, and the composition may really crystallise or unmix. VASP then calculated the cells in r²SCAN+rVV10 at one k-point, without spin. A cell counts as relaxed if no force is over 0.15 eV/Å. A learned potential proposes how the ions follow a strain or a field, and directions in which it slides are pinned. That can leave one cell's modulus a fifth too high. The moduli are Voigt's averages, an upper bound. Neighbours are counted within 1.32 times the cation's usual distance to its three nearest anions, and their means are over the cations. The mean bond length averages each kind of bond's median. The formation energy is from the elements' crystals and molecules, whose runs had their own cutoff and k-meshes, with no correction. The electrons' responses are plain r²SCAN's. The spectrum is of independent electrons on a finer mesh, with the empty bands raised by HSE06's shift. Tauc's line is fitted where α is 30,000 to 100,000 per cm, and no gap is given where it ends well below the cells' lowest transitions. The index is at 633 nm, from ε∞ in a finite field, with that spectrum's dispersion.", "check_against_measurements": {"summary": "Against measurements on dense films and bulk glasses of oxides and oxynitrides, this method's mean error, and its root-mean-square error in a change, were: density 1% low and 5% (45 cases); Young's modulus 18% low and 21% (29 cases); index 1% high and 3% (34 cases); dielectric constant κ 3% low and 37% (76 cases); Tauc gap 13% low and 23% (31 cases, and 1 with no value). Over amorphous materials of all sorts, they were 1% high and 2% for 50 bond lengths, and 1% high and 13% for 53 coordination numbers. No formation energy or thermal conductivity was compared.", "properties": {"density": {"bar": "met", "least_change_taken_as_resolved": "12%"}, "Young's modulus": {"bar": "missed, with an error in a change of 21% (23% among films), against a bar of 11% and 64% for predicting no change", "least_change_taken_as_resolved": "26%"}, "refractive index": {"bar": "missed, with an error in a change of 4.1% among films, against a bar of 3.5% and 19% for predicting no change", "least_change_taken_as_resolved": "7%"}, "dielectric constant κ": {"bar": "missed, with an error in a change of 37% (45% among films), against a bar of 15% and 90% for predicting no change", "least_change_taken_as_resolved": "45%"}, "Tauc gap": {"bar": "missed, with an error in a change of 23%, against a bar of 9% and 39% for predicting no change", "least_change_taken_as_resolved": "26%"}, "mean bond length": {"bar": "missed, with an error in a change of 2.7% among films, against a bar of 2% and 22% for predicting no change", "least_change_taken_as_resolved": "4%"}, "mean coordination number": {"bar": "missed, with an error in a change of 13% (15% among films), against a bar of 10% and 69% for predicting no change", "least_change_taken_as_resolved": "17%"}}}, "atoms_in_the_cell": {"La": 6, "O": 67, "Si": 29}, "density_g_per_cm3": 2.917, "youngs_modulus_gpa": 50.87, "mean_coordination": 4.314, "mean_bond_length_angstrom": 1.811, "formation_energy_ev_per_atom": -3.108, "static_dielectric_constant": 5.903, "refractive_index": 1.558, "tauc_gap_ev": 6.552, "bulk_modulus_gpa": 33.229, "shear_modulus_gpa": 20.432, "electronic_dielectric_constant": 2.396, "hse06_gap_between_levels_at_gamma_ev": 5.546, "failures": [], "structure_from_the_learned_potential": {"cubic_cell_side_angstrom": 11.567, "positions_angstrom": {"La": [[10.079, 3.282, 8.959], [4.09, 5.812, 1.343], [10.524, 10.963, 4.976], [9.666, 10.758, 8.801], [1.996, 5.45, 9.597], [3.251, 2.981, 4.244]], "O": [[6.873, 1.552, 10.849], [3.487, 5.861, 3.481], [5.202, 0.222, 0.803], [10.152, 6.468, 10.491], [9.1, 0.98, 7.3], [1.979, 7.241, 5.295], [4.021, 10.998, 7.322], [5.368, 10.477, 5.252], [2.87, 4.333, 11.397], [4.811, 3.523, 6.228], [2.278, 8.226, 1.666], [5.589, 3.999, 8.682], [6.176, 4.034, 4.173], [4.391, 2.311, 11.068], [3.427, 9.592, 11.336], [1.899, 10.947, 1.55], [10.213, 5.364, 1.352], [7.33, 9.064, 4.388], [9.714, 10.257, 3.002], [11.252, 8.428, 1.744], [10.126, 1.283, 3.256], [7.261, 2.439, 6.003], [11.26, 0.685, 0.967], [8.204, 4.344, 8.945], [6.973, 4.938, 6.663], [5.152, 8.677, 9.423], [6.978, 6.48, 3.87], [6.198, 5.164, 1.728], [7.766, 11.547, 5.248], [9.416, 9.687, 6.718], [1.752, 4.545, 4.837], [0.958, 6.403, 3.036], [2.047, 1.787, 0.461], [9.713, 2.856, 1.268], [0.46, 9.372, 4.464], [0.794, 6.446, 0.412], [3.715, 3.272, 1.97], [3.554, 6.991, 10.697], [7.274, 8.695, 7.792], [0.984, 9.052, 6.947], [7.521, 8.184, 10.376], [11.013, 5.271, 8.243], [1.145, 1.692, 2.912], [7.964, 10.681, 10.656], [6.462, 6.417, 8.788], [0.016, 1.666, 5.313], [4.213, 1.861, 8.105], [10.975, 3.711, 3.394], [2.982, 4.209, 8.061], [8.593, 0.565, 1.084], [6.373, 9.427, 0.866], [5.025, 0.063, 9.734], [6.488, 0.484, 7.59], [8.579, 7.314, 5.775], [2.617, 8.82, 8.991], [2.913, 9.737, 5.312], [3.531, 0.823, 5.037], [11.502, 4.267, 10.718], [0.475, 7.484, 9.011], [9.407, 1.209, 10.146], [8.966, 8.935, 0.834], [4.205, 9.86, 2.247], [0.189, 10.13, 9.17], [8.461, 4.441, 3.05], [6.474, 11.077, 2.958], [9.194, 7.669, 3.174], [9.527, 7.592, 8.224]], "Si": [[7.663, 0.976, 6.567], [6.729, 10.546, 4.463], [11.022, 5.564, 11.539], [2.047, 6.0, 4.225], [4.331, 3.431, 7.827], [1.077, 8.959, 8.544], [9.913, 1.283, 1.643], [6.368, 3.753, 5.749], [6.864, 4.931, 8.31], [2.892, 9.691, 1.3], [8.024, 7.619, 4.276], [8.683, 8.297, 7.034], [9.837, 4.117, 2.297], [6.561, 7.983, 9.084], [0.878, 7.385, 1.778], [3.234, 2.903, 0.48], [1.589, 8.818, 5.44], [1.227, 0.855, 1.476], [10.618, 6.655, 8.932], [4.946, 0.433, 8.156], [11.402, 2.204, 3.853], [8.212, 0.71, 11.087], [9.788, 8.876, 2.243], [3.878, 10.97, 5.674], [5.58, 10.542, 1.739], [7.695, 9.282, 11.529], [5.336, 1.036, 10.991], [3.7, 8.498, 10.148], [6.952, 5.042, 3.108]]}}, "structure_relaxed_by_dft": {"cubic_cell_side_angstrom": 11.569, "positions_angstrom": {"La": [[10.096, 3.279, 8.965], [4.083, 5.795, 1.326], [10.546, 10.961, 4.972], [9.664, 10.773, 8.803], [1.991, 5.464, 9.594], [3.275, 2.971, 4.234]], "O": [[6.86, 1.556, 10.857], [3.495, 5.842, 3.474], [5.187, 0.234, 0.809], [10.171, 6.478, 10.501], [9.096, 0.987, 7.3], [1.991, 7.234, 5.273], [4.017, 10.99, 7.314], [5.374, 10.473, 5.247], [2.847, 4.326, 11.383], [4.805, 3.516, 6.234], [2.284, 8.232, 1.676], [5.608, 3.981, 8.682], [6.163, 4.049, 4.175], [4.362, 2.295, 11.043], [3.433, 9.599, 11.352], [1.907, 10.954, 1.571], [10.215, 5.365, 1.36], [7.341, 9.071, 4.367], [9.728, 10.27, 2.996], [11.261, 8.427, 1.731], [10.125, 1.288, 3.281], [7.256, 2.44, 5.977], [11.247, 0.661, 0.996], [8.223, 4.366, 8.945], [6.968, 4.945, 6.665], [5.151, 8.684, 9.428], [6.979, 6.49, 3.861], [6.191, 5.169, 1.722], [7.777, 11.543, 5.255], [9.443, 9.684, 6.727], [1.761, 4.527, 4.836], [0.968, 6.394, 3.028], [2.017, 1.784, 0.45], [9.709, 2.849, 1.285], [0.468, 9.359, 4.439], [0.804, 6.444, 0.414], [3.712, 3.246, 1.948], [3.538, 7.004, 10.689], [7.284, 8.703, 7.799], [0.996, 9.046, 6.929], [7.514, 8.188, 10.387], [11.05, 5.277, 8.263], [1.14, 1.695, 2.921], [7.962, 10.691, 10.668], [6.456, 6.418, 8.799], [0.023, 1.663, 5.33], [4.206, 1.851, 8.112], [10.969, 3.716, 3.409], [2.992, 4.206, 8.083], [8.574, 0.57, 1.101], [6.379, 9.446, 0.877], [5.035, 0.045, 9.732], [6.481, 0.49, 7.576], [8.585, 7.321, 5.772], [2.612, 8.851, 8.997], [2.921, 9.726, 5.293], [3.534, 0.814, 5.028], [11.501, 4.26, 10.736], [0.472, 7.511, 9.01], [9.4, 1.22, 10.162], [8.97, 8.936, 0.837], [4.211, 9.87, 2.265], [0.182, 10.155, 9.144], [8.454, 4.446, 3.056], [6.478, 11.106, 2.965], [9.214, 7.672, 3.178], [9.518, 7.571, 8.228]], "Si": [[7.659, 0.985, 6.561], [6.738, 10.551, 4.463], [11.028, 5.563, 11.553], [2.054, 5.983, 4.218], [4.338, 3.419, 7.839], [1.076, 8.977, 8.529], [9.9, 1.274, 1.668], [6.361, 3.761, 5.75], [6.872, 4.935, 8.316], [2.899, 9.697, 1.316], [8.031, 7.623, 4.27], [8.692, 8.297, 7.038], [9.831, 4.119, 2.307], [6.561, 7.988, 9.086], [0.886, 7.386, 1.777], [3.214, 2.891, 0.459], [1.597, 8.808, 5.421], [1.216, 0.853, 1.487], [10.627, 6.662, 8.94], [4.943, 0.421, 8.153], [11.403, 2.213, 3.872], [8.202, 0.72, 11.102], [9.801, 8.88, 2.243], [3.883, 10.959, 5.666], [5.581, 10.563, 1.75], [7.699, 9.29, 11.536], [5.325, 1.03, 10.985], [3.696, 8.518, 10.148], [6.945, 5.048, 3.106]]}}, "run_times": ["melt and quench on the learned potential PET-MAD-S 1.6 (with VASP's single points, to correct its pressure), 6 runs (99 to 102 atoms): 3,174 to 8,653 s each on 4 vCPUs (AMD EPYC, Intel Xeon).", "r²SCAN+rVV10 relaxation in VASP, 6 runs (99 to 102 atoms): 414 to 1,107 s each on 16 vCPUs (AMD EPYC, Intel Xeon).", "r²SCAN response to a field in VASP, 4 runs (99 to 102 atoms): 1,053 to 1,669 s each on 16 vCPUs (AMD EPYC, Intel Xeon).", "r²SCAN response to a field in VASP (again, by damped steps, as the Born charges had missed their sum rule), 3 runs (99 to 102 atoms): 1,360 to 2,414 s each on 16 vCPUs (AMD EPYC, Intel Xeon).", "r²SCAN+rVV10 force constants in VASP, 4 runs (99 to 102 atoms): 517 to 941 s each on 16 vCPUs (AMD EPYC, Intel Xeon).", "r²SCAN+rVV10 elastic constants in VASP, 6 runs (99 to 102 atoms): 922 to 2,128 s each on 16 vCPUs (AMD EPYC, Intel Xeon).", "HSE06 levels in VASP, 4 runs (99 to 102 atoms): 158 to 384 s each on 16 vCPUs (AMD EPYC, Intel Xeon).", "r²SCAN optical spectrum in VASP, 4 runs (99 to 102 atoms): 539 to 1,226 s each on 16 vCPUs (AMD EPYC, Intel Xeon)."]}